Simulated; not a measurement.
{"formula": "Ba3Sc2F12", "space_group": "P4/mbm", "property": "large polarons", "method": {"name": "r²SCAN, by Fröhlich's model and Feynman's solution of it, from the band masses, the Born charges and the vibrations at Γ", "program": "dft", "known_error": "In our tests on six simple semiconductors and halides, the electrons' coupling lay within 20% of the value that follows from measurements in five (listed by Devreese, arXiv:cond-mat/0004497) and was half of it in CuCl (whose measured phonon we took from memory), and holes, edges of d or f bands and compounds of Pb, Bi or Po weren't tested."}, "notes": ["Masses are in electron masses, at the polar phonons' energy from each band edge, and α is the Fröhlich coupling. The model leaves out short-range forces, which can trap a carrier whatever its α.", "The remaining notes are on the crystal's structure and ground state.", "The gap of a halide in r²SCAN is typically 25 to 35% too narrow, by our tests."], "caution": "Some of these results are doubtful; see the notes after them.", "values": {"electron_frohlich_coupling": 15.4, "electron_polaron_binding_meV": null, "electron_polaron_mass_m_e": null, "hole_frohlich_coupling": 12.0, "hole_polaron_binding_meV": null, "hole_polaron_mass_m_e": null, "mean_longitudinal_polar_phonon_meV": 44}, "structure": {"cell": {"a": 9.49, "c": 5.575}, "sites": [["Ba", "2a", 0, 0, 0], ["Ba", "4h", 0.1792, 0.6792, 0.5], ["Sc", "4g", 0.3681, 0.8681, 0], ["F", "4f", 0, 0.5, 0.2177], ["F", "4g", 0.2124, 0.7124, 0], ["F", "16l", 0.0567, 0.2298, 0.2527]], "relaxed_in": "r²SCAN", "starting_structure": "a calculated one from the Materials Cloud three-dimensional crystals database, as copied in the data set Massive Atomic Diversity"}, "ground_state": {"method": "r²SCAN", "program": "dft", "energy_above_hull_meV_per_atom": 0, "magnetic_order": "none"}, "notes_on_the_results": {"notes": ["ε∞ is 2.47 and ε₀ is 10.8, and 1/ε∞ − 1/ε₀, as a mean over directions, is 0.312. The longitudinal polar modes that screen most lie between 21 and 65 meV. One mean stands for them only roughly.", "Electrons, at Γ: the conductivity mass is 7.6, and α uses ⟨√m⟩² = 7.3. Summed over the polar modes, α is 15.44, and with a mean phonon of 44 meV the length √(ħ/2mω) is 3.5 Å. The polaron is bound by 1230 meV, and its mass is 7000. The polaron's binding and mass count as no value, since so strongly coupled a carrier may well trap itself and hop, which a large polaron's model doesn't describe.", "Holes, at Γ: the conductivity mass is 4.1, and α uses ⟨√m⟩² = 4.5. Summed over the polar modes, α is 12.02, and with a mean phonon of 44 meV the length √(ħ/2mω) is 4.4 Å. The polaron is bound by 792 meV, and its mass is 2200. With the band's anisotropy, the coupling is taken to add to the polaron's mass as α = 13.73 would in a round band. By direction and band, the masses run from about 2.8 to 11 or more, so one mass stands for them only roughly. The polaron's binding and mass count as no value, since so strongly coupled a carrier may well trap itself and hop, which a large polaron's model doesn't describe."]}, "run_times": {"this_property": ["r²SCAN DFPT Γ-point phonons, permittivity and Born charges with their ground state (34 atoms, 16 k-points, further k-points of its own for the field's response): 66 s on 16 vCPUs (AMD EPYC).", "r²SCAN single point with band energies (34 atoms, 16 k-points, bands at 49 k-points): 18 s on 16 vCPUs (AMD EPYC).", "Together these used 22 vCPU-minutes."]}}